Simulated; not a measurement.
{"series": "A free film of monoclinic (P2₁/c) Hf0.5Zr0.5O2 with (-111) faces, 5 layers of cations thick, at its crystal's own lattice, with n × (H2O taken up) on each face of the cell", "what_changes": "the number n", "about": "These values are gathered from the members' own records, and the series may have further members that aren't given here. A pair of members is compared in the methods that have both. The methods disagree on it if two put it in opposite orders, each by more than any stated margin, and it's otherwise too close to tell if one is within that margin. Signs are counted likewise. A percentage is null where the mean size is within the margin. Agreement between methods doesn't show that they're right.", "quantities": [{"quantity": "the mean surface energy of its two faces, against free H2O at 0 K, in J/m²", "methods_and_checks": ["Single points, in VASP unless another code is named, on r²SCAN+rVV10 structures that the learned potential PET-MAD searched, at 0 K with static nuclei. One-shot HSE06 is HSE06's energy and levels on r²SCAN+rVV10's orbitals, without self-consistency. r²SCAN+rVV10's adsorption energies of water, with no vibrations, against 10 heats measured on oxides' powders: 39% off on average (our mark is 25%), and 10 are too large in size; the changes between them are 59% off (mark 50%), and 26 of 33 go the right way. This missed our marks. r²SCAN+rVV10's adsorption energies of water and ammonia, with no vibrations, against 6 from thermal desorption off single faces of TiO2 and MgO: 24% off on average (our mark is 25%), and 5 are too large in size; the changes between them are 40% off (mark 50%), and 6 of 6 go the right way. This met our marks. r²SCAN+rVV10's surface energies with water, against 7 measured on powders: 62% off on average (our mark is 25%), and 0 are too large in size; the changes between them are 92% off (mark 50%), and 13 of 17 go the right way. This missed our marks. A search with twice the effort, from another seed, found a lower form, by over 0.02 J/m², in 3 of 34 films with an ending or moved ions that keep their phase. The largest gain was 0.09 J/m², or 8% of their mean surface energy. The records give the forms so found, but a film with no such start may have missed as much."], "members": [{"member": "n = 1", "r²SCAN+rVV10": 0.826, "r²SCAN": 0.652, "PBEsol": 0.609, "LDA": 0.679, "one-shot HSE06": 0.612}, {"member": "n = 2", "r²SCAN+rVV10": 0.336, "r²SCAN": 0.211, "PBEsol": 0.169, "LDA": 0.115, "one-shot HSE06": 0.222}, {"member": "n = 3", "r²SCAN+rVV10": -0.072, "r²SCAN": -0.142, "PBEsol": -0.197, "LDA": -0.393, "one-shot HSE06": -0.066}, {"member": "n = 4", "note": "Some of its molecules are on no cation, and its levels depend on how those are turned, so they aren't compared.", "r²SCAN+rVV10": -0.398, "r²SCAN": -0.424, "PBEsol": -0.513, "LDA": -0.832, "one-shot HSE06": -0.299}, {"member": "n = 5", "note": "Some of its molecules are on no cation, and its levels depend on how those are turned, so they aren't compared.", "r²SCAN+rVV10": -0.701, "r²SCAN": -0.685, "PBEsol": -0.816, "LDA": -1.267, "one-shot HSE06": -0.516}, {"member": "n = 6", "note": "Some of its molecules are on no cation, and its levels depend on how those are turned, so they aren't compared.", "r²SCAN+rVV10": -0.961, "r²SCAN": -0.903, "PBEsol": -1.032, "LDA": -1.589, "one-shot HSE06": -0.68}], "agreement": {"margin": 0.02, "all methods": {"on_each_member's_sign": {"agree": 6, "disagree": 0}, "on_each_pair's_order": {"agree": 15, "disagree": 0}}, "r²SCAN against r²SCAN+rVV10": {"on_each_member's_sign": {"agree": 6, "disagree": 0}, "on_each_pair's_order": {"agree": 15, "disagree": 0}, "mean_difference": -0.0535, "mean_absolute_difference_as_percent_of_the_mean_size": 14.2, "mean_absolute_difference_in_changes_between_members_as_percent_of_their_mean_size": 13.2}, "PBEsol against r²SCAN+rVV10": {"on_each_member's_sign": {"agree": 6, "disagree": 0}, "on_each_pair's_order": {"agree": 15, "disagree": 0}, "mean_difference": -0.135, "mean_absolute_difference_as_percent_of_the_mean_size": 24.6, "mean_absolute_difference_in_changes_between_members_as_percent_of_their_mean_size": 7.2}, "LDA against r²SCAN+rVV10": {"on_each_member's_sign": {"agree": 6, "disagree": 0}, "on_each_pair's_order": {"agree": 15, "disagree": 0}, "mean_difference": -0.386, "mean_absolute_difference_as_percent_of_the_mean_size": 70.3, "mean_absolute_difference_in_changes_between_members_as_percent_of_their_mean_size": 28.7}, "one-shot HSE06 against r²SCAN+rVV10": {"on_each_member's_sign": {"agree": 6, "disagree": 0}, "on_each_pair's_order": {"agree": 15, "disagree": 0}, "mean_difference": 0.0405, "mean_absolute_difference_as_percent_of_the_mean_size": 27.3, "mean_absolute_difference_in_changes_between_members_as_percent_of_their_mean_size": 28.0}}}, {"quantity": "the film's energy over the compound's usual crystal, against free H2O at 0 K, in meV per cation", "methods_and_checks": ["Single points, in VASP unless another code is named, on r²SCAN+rVV10 structures that the learned potential PET-MAD searched, at 0 K with static nuclei. One-shot HSE06 is HSE06's energy and levels on r²SCAN+rVV10's orbitals, without self-consistency. r²SCAN+rVV10's adsorption energies of water, with no vibrations, against 10 heats measured on oxides' powders: 39% off on average (our mark is 25%), and 10 are too large in size; the changes between them are 59% off (mark 50%), and 26 of 33 go the right way. This missed our marks. r²SCAN+rVV10's adsorption energies of water and ammonia, with no vibrations, against 6 from thermal desorption off single faces of TiO2 and MgO: 24% off on average (our mark is 25%), and 5 are too large in size; the changes between them are 40% off (mark 50%), and 6 of 6 go the right way. This met our marks. r²SCAN+rVV10's surface energies with water, against 7 measured on powders: 62% off on average (our mark is 25%), and 0 are too large in size; the changes between them are 92% off (mark 50%), and 13 of 17 go the right way. This missed our marks. A search with twice the effort, from another seed, found a lower form, by over 0.02 J/m², in 3 of 34 films with an ending or moved ions that keep their phase. The largest gain was 0.09 J/m², or 8% of their mean surface energy. The records give the forms so found, but a film with no such start may have missed as much."], "members": [{"member": "n = 1", "r²SCAN+rVV10": 226.8, "r²SCAN": 178.9, "PBEsol": 167.1, "LDA": 186.4, "one-shot HSE06": 167.9}, {"member": "n = 2", "r²SCAN+rVV10": 92.3, "r²SCAN": 58.0, "PBEsol": 46.3, "LDA": 31.5, "one-shot HSE06": 60.8}, {"member": "n = 3", "r²SCAN+rVV10": -19.9, "r²SCAN": -38.8, "PBEsol": -54.1, "LDA": -107.8, "one-shot HSE06": -18.0}, {"member": "n = 4", "note": "Some of its molecules are on no cation, and its levels depend on how those are turned, so they aren't compared.", "r²SCAN+rVV10": -109.1, "r²SCAN": -116.4, "PBEsol": -140.9, "LDA": -228.4, "one-shot HSE06": -82.1}, {"member": "n = 5", "note": "Some of its molecules are on no cation, and its levels depend on how those are turned, so they aren't compared.", "r²SCAN+rVV10": -192.3, "r²SCAN": -188.1, "PBEsol": -224.0, "LDA": -347.6, "one-shot HSE06": -141.6}, {"member": "n = 6", "note": "Some of its molecules are on no cation, and its levels depend on how those are turned, so they aren't compared.", "r²SCAN+rVV10": -263.6, "r²SCAN": -247.9, "PBEsol": -283.3, "LDA": -436.1, "one-shot HSE06": -186.5}], "agreement": {"margin": 3.0, "all methods": {"on_each_member's_sign": {"agree": 6, "disagree": 0}, "on_each_pair's_order": {"agree": 15, "disagree": 0}}, "r²SCAN against r²SCAN+rVV10": {"on_each_member's_sign": {"agree": 6, "disagree": 0}, "on_each_pair's_order": {"agree": 15, "disagree": 0}, "mean_difference": -14.7, "mean_absolute_difference_as_percent_of_the_mean_size": 14.2, "mean_absolute_difference_in_changes_between_members_as_percent_of_their_mean_size": 13.1}, "PBEsol against r²SCAN+rVV10": {"on_each_member's_sign": {"agree": 6, "disagree": 0}, "on_each_pair's_order": {"agree": 15, "disagree": 0}, "mean_difference": -37.2, "mean_absolute_difference_as_percent_of_the_mean_size": 24.7, "mean_absolute_difference_in_changes_between_members_as_percent_of_their_mean_size": 7.2}, "LDA against r²SCAN+rVV10": {"on_each_member's_sign": {"agree": 6, "disagree": 0}, "on_each_pair's_order": {"agree": 15, "disagree": 0}, "mean_difference": -106.0, "mean_absolute_difference_as_percent_of_the_mean_size": 70.4, "mean_absolute_difference_in_changes_between_members_as_percent_of_their_mean_size": 28.7}, "one-shot HSE06 against r²SCAN+rVV10": {"on_each_member's_sign": {"agree": 6, "disagree": 0}, "on_each_pair's_order": {"agree": 15, "disagree": 0}, "mean_difference": 11.1, "mean_absolute_difference_as_percent_of_the_mean_size": 27.3, "mean_absolute_difference_in_changes_between_members_as_percent_of_their_mean_size": 28.0}}}, {"quantity": "the film's gap, in eV", "methods_and_checks": ["Single points, in VASP unless another code is named, on r²SCAN+rVV10 structures that the learned potential PET-MAD searched, at 0 K with static nuclei. One-shot HSE06 is HSE06's energy and levels on r²SCAN+rVV10's orbitals, without self-consistency. The crystals' ionisation energies in HSE06, one-shot or self-consistent, against 9 from photoemission on oxides and GaN: 7% off on average (our mark is 10%), and 3 are too large in size; the changes between them are 71% off (mark 50%), and 24 of 27 go the right way. This missed our marks. A search with twice the effort, from another seed, found a lower form, by over 0.02 J/m², in 3 of 34 films with an ending or moved ions that keep their phase. The largest gain was 0.09 J/m², or 8% of their mean surface energy. The records give the forms so found, but a film with no such start may have missed as much. With hydrogen on the faces, the levels depend on which of several nearly tied arrangements is lowest. In 33 of our first 94 watered films with several forms, those within 0.1 eV of each other differed by over 0.5 eV in the vacuum's step, and by up to 1.9 eV, or 30% of an ionisation energy. One-shot gaps are wider than self-consistent ones by 10% in TiO2, 32% in CeO2, and within 5% of them in our other compounds that had both."], "members": [{"member": "n = 1", "r²SCAN+rVV10": 4.33, "one-shot HSE06": 5.53}, {"member": "n = 2", "r²SCAN+rVV10": 4.34, "one-shot HSE06": 5.53}, {"member": "n = 3", "r²SCAN+rVV10": 4.36, "one-shot HSE06": 5.54}, {"member": "n = 4", "note": "Some of its molecules are on no cation, and its levels depend on how those are turned, so they aren't compared."}, {"member": "n = 5", "note": "Some of its molecules are on no cation, and its levels depend on how those are turned, so they aren't compared."}, {"member": "n = 6", "note": "Some of its molecules are on no cation, and its levels depend on how those are turned, so they aren't compared."}], "agreement": {"margin": 0.05, "one-shot HSE06 against r²SCAN+rVV10": {"on_each_member's_sign": {"agree": 3, "disagree": 0}, "on_each_pair's_order": {"agree": 0, "disagree": 0, "too_close_to_tell": 3}, "mean_difference": 1.19, "mean_absolute_difference_as_percent_of_the_mean_size": 27.4, "mean_absolute_difference_in_changes_between_members_as_percent_of_their_mean_size": null}}}, {"quantity": "the crystal's ionisation energy through the film's faces, as their mean, in eV", "methods_and_checks": ["Single points, in VASP unless another code is named, on r²SCAN+rVV10 structures that the learned potential PET-MAD searched, at 0 K with static nuclei. One-shot HSE06 is HSE06's energy and levels on r²SCAN+rVV10's orbitals, without self-consistency. The crystals' ionisation energies in HSE06, one-shot or self-consistent, against 9 from photoemission on oxides and GaN: 7% off on average (our mark is 10%), and 3 are too large in size; the changes between them are 71% off (mark 50%), and 24 of 27 go the right way. This missed our marks. A search with twice the effort, from another seed, found a lower form, by over 0.02 J/m², in 3 of 34 films with an ending or moved ions that keep their phase. The largest gain was 0.09 J/m², or 8% of their mean surface energy. The records give the forms so found, but a film with no such start may have missed as much. With hydrogen on the faces, the levels depend on which of several nearly tied arrangements is lowest. In 33 of our first 94 watered films with several forms, those within 0.1 eV of each other differed by over 0.5 eV in the vacuum's step, and by up to 1.9 eV, or 30% of an ionisation energy. One-shot gaps are wider than self-consistent ones by 10% in TiO2, 32% in CeO2, and within 5% of them in our other compounds that had both."], "members": [{"member": "n = 1", "r²SCAN+rVV10": 6.73, "one-shot HSE06": 7.46}, {"member": "n = 2", "r²SCAN+rVV10": 6.57, "one-shot HSE06": 7.3}, {"member": "n = 3", "r²SCAN+rVV10": 6.14, "one-shot HSE06": 6.87}, {"member": "n = 4", "note": "Some of its molecules are on no cation, and its levels depend on how those are turned, so they aren't compared."}, {"member": "n = 5", "note": "Some of its molecules are on no cation, and its levels depend on how those are turned, so they aren't compared."}, {"member": "n = 6", "note": "Some of its molecules are on no cation, and its levels depend on how those are turned, so they aren't compared."}], "agreement": {"margin": 0.05, "one-shot HSE06 against r²SCAN+rVV10": {"on_each_member's_sign": {"agree": 3, "disagree": 0}, "on_each_pair's_order": {"agree": 3, "disagree": 0}, "mean_difference": 0.73, "mean_absolute_difference_as_percent_of_the_mean_size": 11.3, "mean_absolute_difference_in_changes_between_members_as_percent_of_their_mean_size": 0.0}}}, {"quantity": "the energy of the change from the bare film, against free H2O at 0 K, in eV for each (H2O taken up)", "methods_and_checks": ["Single points, in VASP unless another code is named, on r²SCAN+rVV10 structures that the learned potential PET-MAD searched, at 0 K with static nuclei. One-shot HSE06 is HSE06's energy and levels on r²SCAN+rVV10's orbitals, without self-consistency. r²SCAN+rVV10's adsorption energies of water, with no vibrations, against 10 heats measured on oxides' powders: 39% off on average (our mark is 25%), and 10 are too large in size; the changes between them are 59% off (mark 50%), and 26 of 33 go the right way. This missed our marks. r²SCAN+rVV10's adsorption energies of water and ammonia, with no vibrations, against 6 from thermal desorption off single faces of TiO2 and MgO: 24% off on average (our mark is 25%), and 5 are too large in size; the changes between them are 40% off (mark 50%), and 6 of 6 go the right way. This met our marks. r²SCAN+rVV10's surface energies with water, against 7 measured on powders: 62% off on average (our mark is 25%), and 0 are too large in size; the changes between them are 92% off (mark 50%), and 13 of 17 go the right way. This missed our marks. A search with twice the effort, from another seed, found a lower form, by over 0.02 J/m², in 3 of 34 films with an ending or moved ions that keep their phase. The largest gain was 0.09 J/m², or 8% of their mean surface energy. The records give the forms so found, but a film with no such start may have missed as much."], "members": [{"member": "n = 1", "r²SCAN+rVV10": -1.653, "r²SCAN": -1.494, "PBEsol": -1.421, "LDA": -1.818, "one-shot HSE06": -1.29}, {"member": "n = 2", "r²SCAN+rVV10": -1.499, "r²SCAN": -1.351, "PBEsol": -1.315, "LDA": -1.683, "one-shot HSE06": -1.181}, {"member": "n = 3", "r²SCAN+rVV10": -1.373, "r²SCAN": -1.224, "PBEsol": -1.211, "LDA": -1.586, "one-shot HSE06": -1.05}, {"member": "n = 4", "note": "Some of its molecules are on no cation, and its levels depend on how those are turned, so they aren't compared.", "r²SCAN+rVV10": -1.253, "r²SCAN": -1.112, "PBEsol": -1.125, "LDA": -1.492, "one-shot HSE06": -0.948}, {"member": "n = 5", "note": "Some of its molecules are on no cation, and its levels depend on how those are turned, so they aren't compared.", "r²SCAN+rVV10": -1.169, "r²SCAN": -1.033, "PBEsol": -1.066, "LDA": -1.432, "one-shot HSE06": -0.877}, {"member": "n = 6", "note": "Some of its molecules are on no cation, and its levels depend on how those are turned, so they aren't compared.", "r²SCAN+rVV10": -1.093, "r²SCAN": -0.96, "PBEsol": -0.987, "LDA": -1.34, "one-shot HSE06": -0.806}], "agreement": {"margin": 0.03, "all methods": {"on_each_member's_sign": {"agree": 6, "disagree": 0}, "on_each_pair's_order": {"agree": 15, "disagree": 0}}, "r²SCAN against r²SCAN+rVV10": {"on_each_member's_sign": {"agree": 6, "disagree": 0}, "on_each_pair's_order": {"agree": 15, "disagree": 0}, "mean_difference": 0.144, "mean_absolute_difference_as_percent_of_the_mean_size": 10.8, "mean_absolute_difference_in_changes_between_members_as_percent_of_their_mean_size": 4.5}, "PBEsol against r²SCAN+rVV10": {"on_each_member's_sign": {"agree": 6, "disagree": 0}, "on_each_pair's_order": {"agree": 15, "disagree": 0}, "mean_difference": 0.152, "mean_absolute_difference_as_percent_of_the_mean_size": 11.4, "mean_absolute_difference_in_changes_between_members_as_percent_of_their_mean_size": 23.4}, "LDA against r²SCAN+rVV10": {"on_each_member's_sign": {"agree": 6, "disagree": 0}, "on_each_pair's_order": {"agree": 15, "disagree": 0}, "mean_difference": -0.219, "mean_absolute_difference_as_percent_of_the_mean_size": 16.3, "mean_absolute_difference_in_changes_between_members_as_percent_of_their_mean_size": 18.0}, "one-shot HSE06 against r²SCAN+rVV10": {"on_each_member's_sign": {"agree": 6, "disagree": 0}, "on_each_pair's_order": {"agree": 15, "disagree": 0}, "mean_difference": 0.315, "mean_absolute_difference_as_percent_of_the_mean_size": 23.5, "mean_absolute_difference_in_changes_between_members_as_percent_of_their_mean_size": 12.4}}}, {"quantity": "the mean surface stress, in N/m", "methods_and_checks": ["Single points, in VASP unless another code is named, on r²SCAN+rVV10 structures that the learned potential PET-MAD searched, at 0 K with static nuclei. One-shot HSE06 is HSE06's energy and levels on r²SCAN+rVV10's orbitals, without self-consistency. It hasn't been checked against measurements. A search with twice the effort, from another seed, found a lower form, by over 0.02 J/m², in 3 of 34 films with an ending or moved ions that keep their phase. The largest gain was 0.09 J/m², or 8% of their mean surface energy. The records give the forms so found, but a film with no such start may have missed as much."], "members": [{"member": "n = 1", "r²SCAN+rVV10": 2.6}, {"member": "n = 2", "r²SCAN+rVV10": 1.97}, {"member": "n = 3", "r²SCAN+rVV10": 1.12}, {"member": "n = 4", "note": "Some of its molecules are on no cation, and its levels depend on how those are turned, so they aren't compared.", "r²SCAN+rVV10": 1.46}, {"member": "n = 5", "note": "Some of its molecules are on no cation, and its levels depend on how those are turned, so they aren't compared.", "r²SCAN+rVV10": 1.11}, {"member": "n = 6", "note": "Some of its molecules are on no cation, and its levels depend on how those are turned, so they aren't compared.", "r²SCAN+rVV10": 1.34}]}]}